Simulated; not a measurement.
{"formula": "MoSeS", "space_group": "R3m", "property": "lattice thermal conductivity", "of": {"temperature_K": 600}, "method": {"name": "the phonons' Boltzmann equation with three-phonon, four-phonon and isotope scattering, and wave-like tunnelling between branches, on forces from r²SCAN+rVV10", "program": "The DFT code, phono3py 4.13 and FourPhonon 1.3, with our own scripts for the force constants", "known_error": "In our test of r²SCAN+rVV10 near 300 K on 14 crystals of layers or chains, and none of molecules, it was typically a factor of 1.4 from the measured value, and mostly too high."}, "notes": ["Se and S are ordered here on sites with like surroundings, over which a real sample may mix them at random. The conductivity is the ordered model's. Scattering by disorder is left out, so the disordered alloy's may be several times lower, above all where it mixes unlike masses.", "The conductivity is a mean over directions, for the perfect lattice as it is at 0 K, whether or not that survives to this temperature.", "The force constants were fitted to the forces in 128 randomly displaced supercells, with Born charges found by perturbation theory with r²SCAN.", "Across weak bonds the value is the least sure: in three layered crystals, other random supercells moved it by 11 to 24%, and the ratio of the best direction to the worst by up to 37%.", "The strongest bonds set the cubic forces' share, which says little of a loosely held atom.", "The carriers' medians are weighted by the heat that each mode carries, and that of the free path needn't be the product of the other two. These medians follow whichever modes still carry the heat, so more scattering can raise them.", "The carriers' speed along a direction is only its part that way, and the figures that name no direction are of the mean.", "Branches are counted from the lowest at each wavevector.", "The phonons' mesh has 4,761 wavevectors, and a listed mode's share of the heat is that of all its equivalent wavevectors together. The modes nearest Γ also stand for the longer waves that the mesh misses, so their shares, and those of the lowest frequencies, depend on the mesh.", "The grains' walls are taken to scatter every phonon.", "Wavevectors q are in the reciprocal axes of the conventional cell."], "caution": "The crystal's structure or ground state is in some doubt; see the notes after the results.", "structure": {"cell": {"a": 3.24, "c": 19.014}, "sites": [["Mo", "3a", 0, 0, 0], ["Se", "3a", 0, 0, 0.4223], ["S", "3a", 0, 0, 0.2534]], "relaxed_in": "r²SCAN+rVV10", "starting_structure": "a calculated one from the Open Quantum Materials Database"}, "values": {"conductivity_W_per_m_K": 23, "conductivity_by_axis_W_per_m_K": {"a": 34, "b": 34, "c": 1.6}, "isotopically_pure_conductivity_W_per_m_K": 24, "conductivity_in_100_nm_grains_W_per_m_K": 13, "lattice_thermal_diffusivity_mm2_per_s": 11, "isochoric_heat_capacity_MJ_per_m3_K": 2.08, "heat_carriers": {"median_free_path_nm": 66, "median_speed_km_per_s": 3.2, "median_lifetime_ps": 15, "percent_of_heat_capacity_that_carries_half_the_heat": 3.8}, "heat_carriers_along_the_best_direction": {"median_speed_km_per_s": 2.7, "median_lifetime_ps": 15, "percent_of_heat_capacity_that_carries_half_the_heat": 2.5}, "heat_carriers_along_the_worst_direction": {"median_speed_km_per_s": 1.5, "median_lifetime_ps": 55, "percent_of_heat_capacity_that_carries_half_the_heat": 0.11}, "frequency_below_which_heat_is_carried_cm-1": {"50%": 84, "90%": 145}, "percent_of_heat_by_frequency_cm-1": {"0 to 20": 4, "20 to 40": 14, "40 to 60": 14, "60 to 80": 14, "80 to 100": 18, "100 to 120": 15, "120 to 140": 9, "140 to 160": 6, "160 to 180": 3, "over 180": 3}, "percent_of_heat_by_branch": {"1": 29, "2": 29, "3": 39, "4": 1, "5": 1, "6": 0, "7 to 9": 1}, "modes_that_carry_the_most_heat": [{"branch": 3, "at": "q = (1/23, 0, 0)", "equivalent_wavevectors": 6, "frequency_cm-1": 31, "speed_km_per_s": 5.9, "lifetime_ps": 110, "percent_of_heat": 3.0}, {"branch": 3, "at": "q = (0, 1/23, 1/3)", "equivalent_wavevectors": 6, "frequency_cm-1": 32, "speed_km_per_s": 5.5, "lifetime_ps": 93, "percent_of_heat": 2.3}, {"branch": 3, "at": "q = (1/23, 1/23, 1/3)", "equivalent_wavevectors": 12, "frequency_cm-1": 53, "speed_km_per_s": 5.5, "lifetime_ps": 43, "percent_of_heat": 1.7}, {"branch": 3, "at": "q = (1/23, 0, 1/3)", "equivalent_wavevectors": 6, "frequency_cm-1": 33, "speed_km_per_s": 5.5, "lifetime_ps": 63, "percent_of_heat": 1.6}, {"branch": 2, "at": "q = (1/23, 0, 0)", "equivalent_wavevectors": 6, "frequency_cm-1": 18, "speed_km_per_s": 3.6, "lifetime_ps": 110, "percent_of_heat": 1.2}, {"branch": 3, "at": "q = (1/23, 1/23, 0)", "equivalent_wavevectors": 6, "frequency_cm-1": 52, "speed_km_per_s": 5.6, "lifetime_ps": 48, "percent_of_heat": 1.0}, {"branch": 3, "at": "q = (1/23, 1/23, 2/3)", "equivalent_wavevectors": 12, "frequency_cm-1": 56, "speed_km_per_s": 5.2, "lifetime_ps": 31, "percent_of_heat": 1.0}, {"branch": 2, "at": "q = (1/23, 0, 1/3)", "equivalent_wavevectors": 6, "frequency_cm-1": 20, "speed_km_per_s": 3.2, "lifetime_ps": 99, "percent_of_heat": 0.8}], "heat_capacity_weighted_anharmonic_linewidth_percent_of_frequency": 0.55, "cubic_forces_at_classical_thermal_displacements_percent_of_harmonic": 17, "four_phonon_percent_of_heat_carrying_phonons_scattering": 3, "tunnelling_percent_of_conductivity": 0}, "ground_state": {"method": "r²SCAN+rVV10", "program": "dft", "energy_above_hull_meV_per_atom": 7, "magnetic_order": "none"}, "notes_on_the_results": {"notes": ["The conductivity would be 5% higher without four-phonon scattering, and 21% lower in the relaxation-time approximation.", "Our own correction for the longest sound waves, which phono3py's mesh samples poorly, gives 5% of the conductivity.", "A separate calculation of its harmonic spectrum, by frozen waves, found no imaginary mode at its own wavevectors.", "The remaining notes are on the crystal's structure and ground state.", "At its size, the gap in r²SCAN+rVV10 is typically 20 to 40% too narrow, by our tests, and can be under half the real one."]}, "run_times": {"this_property": ["Drawing of randomly displaced supercells: 1 s on 4 vCPUs (AMD EPYC).", "r²SCAN+rVV10 single point, 46 runs: from 7 s (24 atoms, 18 k-points) to 20 s (30 atoms, 32 k-points) on 16 vCPUs (AMD EPYC), summing to 8.2 min.", "r²SCAN+rVV10 single point, 86 runs: from 11 s (21 atoms, 12 k-points) to 23 s (30 atoms, 10 k-points) on 4 vCPUs (AMD EPYC), summing to 23 min.", "r²SCAN DFPT permittivity and Born charges with their ground state (3 atoms, 338 k-points, further k-points of its own for the field's response): 17 s on 4 vCPUs (AMD EPYC).", "phono3py and FourPhonon, phonon Boltzmann transport with three-phonon scattering and randomly sampled four-phonon processes, after a fit of force constants to given forces (3 atoms, 4,761 three-phonon q-points): 3.1 min on 16 vCPUs (AMD EPYC).", "Together these used 4.6 vCPU-hours."]}}